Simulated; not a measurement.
{"formula": "Tl3Ba2UTe6", "space_group": "C2/m", "property": "effective masses", "method": {"name": "r²SCAN+rVV10 without spin–orbit coupling or phonons, as the bare bands' conductivity masses, averaged over each edge's carriers at 300 K", "program": "The DFT code and BoltzTraP2 26.3.1"}, "notes": ["A carrier's mass is the harmonic mean over directions.", "The distance to the next band is the least at one k-point, among the states within 0.1 eV of the edge.", "The moments are held in their order, which a real crystal may have lost at 300 K. Another order, even of nearly the same energy, can halve or double a heavy mass.", "In reality an actinide's 5f bands are much changed by spin–orbit coupling and by correlation, which are left out, so the figures for any edge that is made of them are only a rough guide.", "The remaining notes are on the crystal's structure and ground state.", "A partly filled 5f shell has several states in r²SCAN, and a calculation can end in one that is up to 0.1 eV per atom above the lowest, with another gap and another ranking of the magnetic orders.", "The ground state's moments on uranium are the spins alone, without the orbital moments that spin–orbit coupling brings. The real moments on uranium, and their order, may be quite different, or they may vanish.", "With moments on an open 5f shell, the gap in r²SCAN+rVV10 was typically one to two thirds of HSE06's in our tests, both without spin–orbit coupling, which may narrow them.", "r²SCAN+rVV10 can choose the wrong magnetic order, or give one to a crystal that really has none."], "caution": "Some of these results are doubtful; see the notes after them.", "structure": {"cell": {"a": 8.35, "b": 14.288, "c": 8.277, "beta": 109.28}, "sites": [["Tl", "2a", 0, 0, 0], ["Tl", "4g", 0, 0.3297, 0], ["Ba", "4h", 0, 0.165, 0.5], ["U", "2d", 0, 0.5, 0.5], ["Te", "4i", 0.2876, 0, 0.7369], ["Te", "8j", 0.2219, 0.3536, 0.7261]], "relaxed_in": "r²SCAN+rVV10", "starting_structure": "a calculated one from the Alexandria database"}, "values": {"electron_mass_mₑ": 5.1, "electron_masses_by_direction_mₑ": {"at 4° from a": 2.7, "along b": 5.5, "at 4° from the normal to the ab plane": 29}, "electron_density_of_states_mass_mₑ": 8.1, "effective_density_of_conduction_states_at_300_K_per_cm3": 5.8e+20, "distance_to_the_next_conduction_band_of_its_spin_eV": 0.01, "hole_mass_mₑ": 1.1, "hole_masses_by_direction_mₑ": {"at 19° from the normal to the bc plane": 0.95, "at 19° from c": 1.2, "along b": 1.3}, "hole_density_of_states_mass_mₑ": 1.5, "effective_density_of_valence_states_at_300_K_per_cm3": 4.6e+19, "distance_to_the_next_valence_band_of_its_spin_eV": 0.01}, "ground_state": {"method": "r²SCAN+rVV10", "program": "dft", "energy_above_hull_meV_per_atom": 28, "magnetic_order": "antiferromagnetic"}, "notes_on_the_results": {"notes": ["The magnetic cell is twice as large as the crystal's primitive cell. That folds the bands, so the next band can be the same one, brought from another wavevector.", "The remaining notes are on the crystal's structure and ground state.", "The ground state's band edges weren't searched for again with spin–orbit coupling, so its gap with that may be too wide."], "on_the_method": {"known_error": "We have no test on magnets or on bands as narrow as its electrons', whose masses depend strongly on the functional, and whose real carriers often hop as small polarons."}}, "run_times": {"this_property": ["r²SCAN+rVV10 single point with band energies, 7 runs (24 atoms, 42 k-points, spin-polarised): from 24 s (bands at 1 k-point) to 20 min (bands at 320 k-points) on 16 vCPUs, summing to 59 min.", "BoltzTraP2, band interpolation and Boltzmann transport (24 atoms, 20 bands, 543 irreducible k-points): 17 s on 4 vCPUs (AMD EPYC).", "Together these used 16 vCPU-hours."]}}